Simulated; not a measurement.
{"formula": "Bi6HfO8(PO4)2", "space_group": "C2", "property": "electric field gradients and quadrupole couplings", "method": {"name": "r²SCAN", "program": "dft", "known_error": "In our tests on 74 crystals, 83 quadrupole couplings of various elements lay typically 10% from the measured ones, and within 25% four times in five, though small ones can be far off."}, "notes": ["The gradients are for atoms at rest. Vzz is the tensor's principal value of largest size. A coupling is the size of eQVzz/h, for the isotope's tabulated quadrupole moment Q (Stone, IAEA, INDC(NDS)-0833, 2021, and for Bi arXiv:2503.19488). A site's number counts its element's sites in the structure's order. The gradients are calculated with harder PAW data than usual, which can change the gradients at elements other than Bi by about a tenth.", "Spin–orbit coupling is left out, which can move the gradients at and beside Bi and Hf. In our tests it moved some heavy elements' by next to nothing, and Bi's in Bi₂Se₃ by over half.", "The remaining notes are on the crystal's structure and ground state.", "With spin–orbit coupling a gap in r²SCAN is usually too narrow, so it needn't be nearer the real one than the gap without."], "structure": {"cell": {"a": 15.581, "b": 5.458, "c": 11.429, "beta": 132.78}, "sites": [["Bi", "4c", 0.0089, 0, 0.3503], ["Bi", "4c", 0.1654, 0.4974, 0.6786], ["Bi", "4c", 0.1799, 0.5556, 0.0174], ["Hf", "2a", 0, 0.9827, 0], ["P", "4c", 0.1326, 0.4794, 0.2774], ["O", "2b", 0, 0.2493, 0.5], ["O", "2b", 0, 0.7638, 0.5], ["O", "4c", 0.0507, 0.6972, 0.166], ["O", "4c", 0.0683, 0.2427, 0.172], ["O", "4c", 0.1383, 0.4644, 0.4144], ["O", "4c", 0.1465, 0.7367, 0.8189], ["O", "4c", 0.1474, 0.2304, 0.8142], ["O", "4c", 0.1529, 0.9294, 0.058], ["O", "4c", 0.2486, 0.5017, 0.318]], "relaxed_in": "r²SCAN", "starting_structure": "a guess, made by putting other elements into another crystal's structure, and relaxing or resizing it with learned potentials"}, "values": {"sites": {"Bi1": {"Vzz_1e21_V_per_m2": -35.3, "asymmetry": 0.52, "Vzz_axis": "at 51° to its shortest bond (to O)", "isotope": "209Bi", "quadrupole_coupling_size_MHz": 360, "highest_NQR_line_MHz": 58.7}, "Bi2": {"Vzz_1e21_V_per_m2": -23.8, "asymmetry": 0.45, "Vzz_axis": "at 40° to its shortest bond (to O)", "isotope": "209Bi", "quadrupole_coupling_size_MHz": 243, "highest_NQR_line_MHz": 39.9}, "Bi3": {"Vzz_1e21_V_per_m2": -49.4, "asymmetry": 0.32, "Vzz_axis": "at 54° to its shortest bond (to O)", "isotope": "209Bi", "quadrupole_coupling_size_MHz": 504, "highest_NQR_line_MHz": 83.2}, "Hf": {"Vzz_1e21_V_per_m2": -27.4, "asymmetry": 0.28, "isotope": "177Hf", "quadrupole_coupling_size_MHz": 2233, "highest_NQR_line_MHz": 475}, "P": {"Vzz_1e21_V_per_m2": -4.44, "asymmetry": 0.63}, "O1": {"Vzz_1e21_V_per_m2": 1.59, "asymmetry": 0.69, "isotope": "17O", "quadrupole_coupling_size_MHz": 0.984, "highest_NQR_line_MHz": 0.274}, "O2": {"Vzz_1e21_V_per_m2": 2.62, "asymmetry": 0.66, "isotope": "17O", "quadrupole_coupling_size_MHz": 1.62, "highest_NQR_line_MHz": 0.453}, "O3": {"Vzz_1e21_V_per_m2": 8.82, "asymmetry": 0.09, "isotope": "17O", "quadrupole_coupling_size_MHz": 5.46, "highest_NQR_line_MHz": 1.64}, "O4": {"Vzz_1e21_V_per_m2": 8.85, "asymmetry": 0.04, "isotope": "17O", "quadrupole_coupling_size_MHz": 5.48, "highest_NQR_line_MHz": 1.64}, "O5": {"Vzz_1e21_V_per_m2": 8.17, "asymmetry": 0.13, "isotope": "17O", "quadrupole_coupling_size_MHz": 5.05, "highest_NQR_line_MHz": 1.51}, "O6": {"Vzz_1e21_V_per_m2": -4.74, "asymmetry": 0.63, "isotope": "17O", "quadrupole_coupling_size_MHz": 2.93, "highest_NQR_line_MHz": 0.825}, "O7": {"Vzz_1e21_V_per_m2": -4.4, "asymmetry": 0.77, "isotope": "17O", "quadrupole_coupling_size_MHz": 2.73, "highest_NQR_line_MHz": 0.748}, "O8": {"Vzz_1e21_V_per_m2": 3.93, "asymmetry": 0.72, "isotope": "17O", "quadrupole_coupling_size_MHz": 2.43, "highest_NQR_line_MHz": 0.673}, "O9": {"Vzz_1e21_V_per_m2": 7.75, "asymmetry": 0.09, "isotope": "17O", "quadrupole_coupling_size_MHz": 4.8, "highest_NQR_line_MHz": 1.44}}}, "ground_state": {"method": "r²SCAN", "program": "dft", "energy_above_hull_meV_per_atom": 0, "magnetic_order": "none"}, "notes_on_the_results": {"notes": ["By Löwdin's projections, Bi1's p orbital along the axis of Vzz holds 0.63 electrons, and the two across it 0.49 each on average; Bi2's p orbital along the axis of Vzz holds 0.57 electrons, and the two across it 0.50 each on average; Bi3's p orbital along the axis of Vzz holds 0.64 electrons, and the two across it 0.50 each on average. These counts move charge from anions to cations, so they compare only between sites with like neighbours, and to about 0.03 electron. In our tests an imbalance of under 0.2 electron followed the gradient poorly.", "The remaining notes are on the crystal's structure and ground state.", "Without spin–orbit coupling, a wide gap in r²SCAN of an oxide of Bi is typically within about 10% of the measured edge of absorption."]}, "run_times": {"this_property": ["r²SCAN single point with electric field gradients (25 atoms, 144 k-points, 800 eV cutoff): 68 s on 16 vCPUs (AMD EPYC).", "r²SCAN single point (25 atoms, 144 k-points): 26 s on 16 vCPUs (AMD EPYC).", "Together these used 25 vCPU-minutes."]}}